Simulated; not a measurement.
{"formula": "Ca2Rh5B4", "space_group": "Fmmm", "property": "orbital make-up of the electronic states", "method": {"name": "r²SCAN, with Löwdin's projections of the states", "program": "our DFT code", "known_error": "In our tests on 61 crystals, our DFT code and VASP agreed within 0.05 eV on a centre and 1 point on a share nine times in ten, but another choice of orbitals often changes a share by 10 to 60% of itself, and typically moves a centre by 0.1 eV, or by 0.3 for an early metal's d and 0.7 for a metal's p."}, "notes": ["Our DFT code projects the states on free atoms' orbitals, made orthogonal by Löwdin's method, and our own script averages over energy, so counts and shares are approximate.", "A shell's centre is the mean energy of the middle 80% of its filled states, over all its element's atoms, and its marks are the means around their 10% and 90% points. Its count includes its share of the bonds, so a formally empty shell has one too.", "Energies are from the Fermi level, and states are counted down to −12 eV, or −17 for B 2p. A shell may have gaps between its marks, so its centre is a mean and needn't be a level. Weight in a distant band can pull a mark far out, and the centre too.", "Densities of states are of both spins, and are converged to about 5%, except beside narrow peaks and in dips. Those at the Fermi level are averaged over about 0.1 eV, so beside a steep edge they take in its tail.", "The rest of the states lies in shells that aren't named, such as most elements' outer s, or in no orbital, as between the atoms. Most metals' empty p shells aren't projected on, so their neighbours' counts and shares take in part of that weight.", "The empty d shell of Ca is projected on for the shares, and not for the counts.", "The d shell of Ca is wide enough to take in part of the neighbours' states, so its weight at the Fermi level can be too high."], "structure": {"cell": {"a": 5.469, "b": 9.77, "c": 11.207}, "sites": [["Ca", "8i", 0, 0, 0.3574], ["Rh", "4a", 0, 0, 0], ["Rh", "8e", 0.25, 0.25, 0], ["Rh", "8f", 0.25, 0.25, 0.25], ["B", "16m", 0, 0.1613, 0.1304]], "relaxed_in": "r²SCAN", "starting_structure": "a measured one from the Crystallography Open Database"}, "values": {"filled_shells": {"Rh 4d": {"electrons_per_atom": 8.3, "centre_eV": -3.13, "lower_mark_eV": -6.0, "upper_mark_eV": -1.1}, "B 2p": {"electrons_per_atom": 2.4, "centre_eV": -3.83, "lower_mark_eV": -6.0, "upper_mark_eV": -0.8}}, "states_at_the_fermi_level_per_eV_per_atom": 0.38, "mean_states_per_eV_per_atom_in_ranges_from_the_fermi_level": {"−1.5 to 0 eV": 0.62, "−0.3 to 0 eV": 0.39, "0 to 0.3 eV": 0.22, "0 to 1.5 eV": 0.22}, "shares_at_the_fermi_level_percent": {"Rh 4d": 42, "B 2p": 38, "Ca 3d": 8, "the rest": 12}, "states_at_the_fermi_level_per_eV_per_atom_of_its_element": {"Ca 3d": 0.17, "Rh 4d": 0.36, "B 2p": 0.39}}, "ground_state": {"method": "r²SCAN", "program": "our DFT code", "energy_above_hull_meV_per_atom": 4, "magnetic_order": "none"}, "notes_on_the_results": {"notes": ["Within 1.5 eV of the Fermi level the density of states, per eV and atom and averaged over about 0.1 eV, is highest (1.25) at −1.30 eV. Within 1.5 eV of the Fermi level it is lowest (0.087) at +0.40 eV."]}, "run_times": {"this_property": ["Our DFT code, r²SCAN single point with density of states, 2 runs (11 atoms, 8×8×8 k-mesh, 15×15×15 k-mesh for the density of states): 42 to 49 s each on 16 vCPUs (Intel Xeon).", "Of these, the runs added for the analysis of the shells used 13 vCPU-minutes.", "Of these, the runs added for the analysis of the Fermi level used 11 vCPU-minutes."]}}